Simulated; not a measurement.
{"formula": "Rb2AgSrCl5", "space_group": "Cmc2_1", "property": "electric field gradients and quadrupole couplings", "method": {"name": "r²SCAN+rVV10", "program": "dft", "known_error": "In our tests on 74 crystals, 83 quadrupole couplings of various elements lay typically 10% from the measured ones, and within 25% four times in five, though small ones can be far off."}, "notes": ["The gradients are for atoms at rest. Vzz is the tensor's principal value of largest size. A coupling is the size of eQVzz/h, for the isotope's tabulated quadrupole moment Q (Stone, IAEA, INDC(NDS)-0833, 2021). A site's number counts its element's sites in the structure's order.", "The remaining notes are on the crystal's structure and ground state.", "r²SCAN+rVV10 puts Cu's and Ag's filled d levels too high, so such a compound's gap is typically 1 to 2 eV too narrow, and can close."], "caution": "Some of these results are doubtful; see the notes after them.", "structure": {"cell": {"a": 4.352, "b": 18.347, "c": 13.183}, "sites": [["Rb", "4a", 0, 0.1105, 0], ["Rb", "4a", 0, 0.1258, 0.3825], ["Ag", "4a", 0, 0.4875, 0.2216], ["Sr", "4a", 0, 0.2037, 0.6824], ["Cl", "4a", 0, 0.05, 0.6341], ["Cl", "4a", 0, 0.2891, 0.0373], ["Cl", "4a", 0, 0.3054, 0.3266], ["Cl", "4a", 0, 0.3602, 0.6882], ["Cl", "4a", 0, 0.4996, 0.9107]], "relaxed_in": "r²SCAN+rVV10", "starting_structure": "a calculated one from the Alexandria database"}, "values": {"sites": {"Rb1": {"Vzz_1e21_V_per_m2": -2.64, "asymmetry": 0.82, "isotope": "87Rb", "quadrupole_coupling_size_MHz": 8.51, "highest_NQR_line_MHz": 4.71}, "Rb2": {"Vzz_1e21_V_per_m2": 2.36, "asymmetry": 0.4, "isotope": "87Rb", "quadrupole_coupling_size_MHz": 7.62, "highest_NQR_line_MHz": 3.91}, "Ag": {"Vzz_1e21_V_per_m2": 8.8, "asymmetry": 0.45}, "Sr": {"Vzz_1e21_V_per_m2": 2.38, "asymmetry": 0.72, "isotope": "87Sr", "quadrupole_coupling_size_MHz": 17.6, "highest_NQR_line_MHz": 2.8}, "Cl1": {"Vzz_1e21_V_per_m2": 5.55, "asymmetry": 0.65, "Vzz_axis": "along a", "isotope": "35Cl", "quadrupole_coupling_size_MHz": 11.0, "highest_NQR_line_MHz": 5.85}, "Cl2": {"Vzz_1e21_V_per_m2": -2.41, "asymmetry": 0.66, "Vzz_axis": "at 82° to its shortest bond (to Sr)", "isotope": "35Cl", "quadrupole_coupling_size_MHz": 4.75, "highest_NQR_line_MHz": 2.54}, "Cl3": {"Vzz_1e21_V_per_m2": -1.88, "asymmetry": 0.98, "isotope": "35Cl", "quadrupole_coupling_size_MHz": 3.71, "highest_NQR_line_MHz": 2.13}, "Cl4": {"Vzz_1e21_V_per_m2": 3.99, "asymmetry": 0.2, "Vzz_axis": "along b (along its bonds to Ag and Sr)", "isotope": "35Cl", "quadrupole_coupling_size_MHz": 7.88, "highest_NQR_line_MHz": 3.97}, "Cl5": {"Vzz_1e21_V_per_m2": 7.34, "asymmetry": 0.02, "Vzz_axis": "along c (towards a neighbouring Ag)", "isotope": "35Cl", "quadrupole_coupling_size_MHz": 14.5, "highest_NQR_line_MHz": 7.25}}}, "ground_state": {"method": "r²SCAN+rVV10", "program": "dft", "energy_above_hull_meV_per_atom": 22, "magnetic_order": "none"}, "notes_on_the_results": {"notes": ["By Löwdin's projections, Cl1's p orbital along the axis of Vzz holds 1.82 electrons, and the two across it 1.88 each on average; Cl4's p orbital along the axis of Vzz holds 1.85 electrons, and the two across it 1.91 each on average; Cl5's p orbital along the axis of Vzz holds 1.85 electrons, and the two across it 1.95 each on average. These counts move charge from anions to cations, so they compare only between sites with like neighbours, and to about 0.03 electron. In our tests an imbalance of under 0.2 electron followed the gradient poorly.", "Where the asymmetry is near 1, Vzz's sign and axis say little."]}, "run_times": {"this_property": ["r²SCAN+rVV10 single point with electric field gradients (18 atoms, 80 k-points): 17 s on 16 vCPUs (Intel Xeon).", "r²SCAN+rVV10 single point (18 atoms, 80 k-points): 46 s on 16 vCPUs (Intel Xeon).", "Together these used 17 vCPU-minutes."]}}